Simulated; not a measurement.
{"material": "amorphous SiO₂/largely crystalline HfO₂ with an oxide layer of 50% U and 50% Zr", "family": "dipole layers between amorphous silica and largely crystalline hafnia", "design": {"dopant": "U", "codopant": "Zr", "share": 50}, "added_cations_1e14_per_cm2": {"U": 3.63, "Zr": 3.63}, "method": "Learned potentials made this structure. NEP89 quenched the two films, and PET-MAD relaxed them, and then, with every mass set to 25 u, melted the middle of the stack at 5000 K, held it at 3200 K for 4.5 ps, cooled it to 1400 K in 9 ps and then to 100 K, and relaxed it. r²SCAN at 500 eV (PAW, Γ point, dipole correction) then relaxed it for up to 12 steps, towards 0.12 eV/Å. Atoms tagged 0 stayed where the potentials put them, and those tagged 2 moved as one body. The undoped stacks' and crystalline oxides' values were calculated beforehand in the DFT code, with the same PAW files. A threshold shift is the vacuum step of a blank, which is the same stack with a layer of HfO₂, less this stack's.", "check_against_measurements": "This method missed its check: for six elements, differences between mean shifts were 0.32 V off, where 0.25 was allowed and predicting no change gives 0.44. That supports a large change's direction, and not its size. The other quantities are unchecked. No measured shift was compared for U. No measured shift was compared for Zr.", "limits": "There is no silicon channel, gate metal or fixed charge, and the layer was put at the interface by hand. The potentials have no explicit long-range electrostatics. PET-MAD's energies favour large dipoles more than r²SCAN's do, so it probably exaggerates differences between layers. The slab's free faces can set its gap. The melt's height is fixed by an assumed volume for each oxide, which the added thickness mostly repeats.", "note": "This is one small glass. Its step scatters from glass to glass by 0.6 to 1.2 V, depending on the layer, so only the mean of many is a prediction. A state's shares are as the DFT code divides it among the atoms, and another division would give other shares.", "zero_of_the_shifts": "The blank only adds HfO₂ to HfO₂, which should shift nothing, yet its vacuum step lies 0.26 ± 0.05 V from that of the stack with no layer, for an unknown cause. So the zero of these shifts is unsure by about that much, and those from the blank were mostly more negative than the measured ones. This layer's mean shift is negative from the blank and positive from the stack with no layer, so the calculation doesn't show which way it moves a threshold.", "threshold_shift_of_all_cells_V": {"mean": -0.184, "standard_error": 0.067, "cells": 123, "mean_from_the_stack_with_no_layer": 0.084}, "r2SCAN": {"vacuum_step_hafnia_less_silica_eV": -0.624, "slab_gap_eV": 1.282, "highest_filled_state_shares": {"Si": 0.0, "O": 0.95, "Hf": 0.04, "U": 0.0, "Zr": 0.0}, "lowest_empty_state_shares": {"Si": 0.0, "O": 0.1, "Hf": 0.0, "U": 0.9, "Zr": 0.0}, "threshold_shift_V": -0.227, "largest_force_left_eV_per_angstrom": 0.08, "dopants": {"U": {"effective_coordination_number": 4.61, "oxygen_bond_angstrom": 2.02, "share_of_its_oxygens_on_Si": 0.25, "share_of_its_oxygens_on_Hf": 0.35}, "Zr": {"effective_coordination_number": 5.55, "oxygen_bond_angstrom": 2.089, "share_of_its_oxygens_on_Si": 0.14, "share_of_its_oxygens_on_Hf": 0.59}}, "Si_O_Si_bridges": 43, "oxygens_on_one_Si": 10, "O_O_bonds": 0}, "structure_from_the_learned_potentials": {"cell_angstrom": [10.5, 10.5, 30.0], "elements": "Si O Si O O O O O O Si O O O O Si Si O Si O Si O O O O Si O Si Si O O Si O O Si Si Si O O O Si O Si O O O Si Si Si Si O O O O O O O O O O O Si Si O O Si O O Si O O O O O O O Hf Hf O O Hf O O O Hf O O Hf O Hf O O Hf O Hf O O Hf Hf O O Hf O O Hf O O O O Hf Hf Hf O O O O O Hf O Hf O O O O O O O O Hf Hf O O O Hf Hf Hf O O O O O O Hf Hf O O O O U Zr O O O U U U O O O O O O O O O Zr O O O O Zr Zr O", "tags": "0001010000110101000111100111100111110110010100100001100100011101111000111121211111212121212121111122121121212222111221222221121112212212122212221111111111111111111111111111", "positions_angstrom": [[9.522, 5.212, 6.578], [1.116, 10.161, 7.788], [8.882, 2.516, 6.571], [1.378, 8.29, 10.093], [2.77, 6.05, 5.745], [2.243, 6.515, 14.384], [8.828, 3.955, 5.794], [6.67, 3.954, 9.144], [2.35, 8.626, 5.863], [1.227, 9.735, 6.198], [1.283, 3.134, 17.687], [9.323, 9.125, 15.235], [7.623, 1.512, 6.304], [4.45, 8.136, 10.338], [9.323, 7.994, 6.517], [3.493, 4.454, 9.284], [2.025, 3.406, 5.483], [4.542, 7.228, 9.028], [2.175, 1.933, 7.534], [1.926, 9.642, 10.858], [9.577, 2.082, 11.867], [0.514, 1.619, 9.59], [0.796, 0.011, 11.643], [5.944, 7.46, 8.21], [6.15, 8.318, 6.83], [2.953, 9.275, 12.04], [8.523, 7.946, 14.484], [10.346, 7.944, 9.612], [2.637, 0.16, 9.763], [8.635, 5.38, 7.945], [1.447, 2.0, 6.076], [7.241, 8.577, 10.382], [7.853, 0.137, 11.277], [3.864, 6.832, 14.402], [9.637, 5.321, 11.387], [0.459, 1.537, 11.227], [1.71, 0.561, 5.355], [4.267, 3.08, 9.644], [4.368, 7.263, 12.925], [3.375, 7.465, 6.314], [9.518, 6.581, 5.735], [7.134, 9.271, 11.898], [7.717, 8.217, 6.41], [4.47, 5.707, 9.548], [3.365, 7.484, 7.939], [2.111, 4.739, 6.459], [1.893, 4.085, 11.752], [8.258, 4.146, 8.92], [6.875, 0.624, 7.47], [3.033, 4.495, 7.754], [9.944, 7.774, 8.024], [6.193, 3.703, 13.218], [1.61, 2.496, 11.807], [5.924, 9.937, 6.922], [8.842, 2.826, 8.169], [9.676, 9.356, 9.966], [4.935, 7.755, 5.858], [0.576, 4.932, 6.957], [10.242, 9.147, 5.829], [0.552, 4.94, 12.126], [8.174, 9.841, 9.842], [5.824, 2.654, 9.614], [5.98, 1.523, 8.462], [9.815, 6.728, 10.566], [4.355, 8.51, 11.906], [9.175, 4.248, 10.232], [4.631, 5.483, 14.863], [1.67, 0.915, 8.686], [10.326, 1.927, 6.199], [8.086, 10.448, 8.315], [2.201, 4.554, 10.232], [4.527, 0.857, 17.243], [6.511, 9.295, 18.666], [9.718, 9.112, 18.6], [1.33, 4.879, 24.64], [10.41, 9.594, 16.794], [8.335, 6.324, 23.11], [1.27, 8.177, 16.558], [4.855, 9.084, 20.706], [10.253, 7.996, 20.462], [1.955, 5.58, 16.896], [1.297, 1.499, 21.081], [6.578, 2.488, 22.634], [10.13, 2.646, 20.518], [1.323, 2.435, 24.577], [0.85, 0.866, 16.58], [3.078, 3.731, 24.216], [1.343, 6.68, 21.1], [6.58, 3.738, 24.22], [1.367, 3.893, 20.353], [4.833, 10.129, 24.637], [3.033, 2.604, 20.541], [10.076, 7.731, 22.619], [2.994, 7.93, 20.504], [8.302, 1.305, 20.968], [8.655, 0.501, 17.041], [8.338, 0.086, 19.254], [4.822, 0.009, 19.231], [6.583, 10.458, 22.823], [8.336, 10.136, 24.634], [6.579, 2.745, 20.512], [3.083, 5.202, 22.825], [8.334, 9.108, 20.684], [6.642, 7.969, 20.464], [10.079, 10.457, 22.813], [6.583, 4.241, 19.0], [3.078, 2.481, 22.629], [6.324, 9.835, 15.978], [4.833, 1.072, 23.114], [10.083, 8.984, 24.203], [1.33, 1.069, 23.102], [10.071, 2.485, 22.623], [4.794, 3.79, 20.826], [9.871, 1.429, 18.964], [8.225, 6.535, 20.983], [8.331, 2.443, 24.586], [4.833, 6.32, 23.113], [6.591, 1.315, 18.972], [3.084, 8.983, 24.207], [6.593, 7.736, 22.628], [3.086, 7.729, 22.624], [3.085, 10.454, 22.816], [4.827, 4.881, 24.645], [10.424, 3.738, 15.447], [9.625, 6.817, 14.08], [1.332, 7.688, 24.572], [4.81, 1.279, 20.897], [1.146, 5.053, 18.73], [8.356, 5.331, 19.343], [8.342, 7.692, 24.585], [6.582, 5.208, 22.831], [1.41, 9.064, 20.313], [8.33, 1.076, 23.108], [1.332, 6.315, 23.106], [3.0, 7.424, 17.227], [4.826, 2.438, 24.59], [8.364, 3.835, 20.765], [4.838, 7.688, 24.583], [8.332, 4.886, 24.641], [10.081, 5.202, 22.82], [4.962, 6.53, 20.793], [6.588, 8.986, 24.213], [10.078, 3.732, 24.212], [1.334, 10.129, 24.627], [7.395, 7.35, 15.515], [2.946, 2.902, 15.493], [6.43, 2.263, 11.029], [6.83, 1.191, 16.131], [4.793, 5.182, 19.222], [4.885, 6.422, 17.521], [4.193, 7.921, 15.59], [9.729, 5.953, 16.671], [2.846, 1.967, 17.205], [7.813, 2.846, 12.59], [0.478, 5.788, 15.324], [9.74, 3.955, 18.611], [7.832, 2.825, 16.522], [5.42, 2.206, 15.201], [8.488, 4.931, 12.459], [3.62, 8.856, 18.485], [5.588, 9.484, 12.292], [3.532, 3.646, 18.647], [7.878, 8.515, 13.093], [7.101, 6.878, 18.7], [9.891, 2.456, 17.015], [3.128, 4.265, 12.748], [2.81, 6.387, 19.095], [7.769, 1.504, 14.02], [2.923, 1.113, 19.087], [4.38, 3.709, 14.179], [6.223, 7.862, 16.994], [10.186, 6.4, 19.186]]}, "structure_after_r2SCAN": {"cell_angstrom": [10.5, 10.5, 30.0], "elements": "Si O Si O O O O O O Si O O O O Si Si O Si O Si O O O O Si O Si Si O O Si O O Si Si Si O O O Si O Si O O O Si Si Si Si O O O O O O O O O O O Si Si O O Si O O Si O O O O O O O Hf Hf O O Hf O O O Hf O O Hf O Hf O O Hf O Hf O O Hf Hf O O Hf O O Hf O O O O Hf Hf Hf O O O O O Hf O Hf O O O O O O O O Hf Hf O O O Hf Hf Hf O O O O O O Hf Hf O O O O U Zr O O O U U U O O O O O O O O O Zr O O O O Zr Zr O", "tags": "0001010000110101000111100111100111110110010100100001100100011101111000111121211111212121212121111122121121212222111221222221121112212212122212221111111111111111111111111111", "positions_angstrom": [[9.522, 5.212, 6.578], [1.116, 10.161, 7.788], [8.882, 2.516, 6.571], [1.362, 8.327, 10.11], [2.77, 6.05, 5.745], [2.249, 6.844, 14.318], [8.828, 3.955, 5.794], [6.67, 3.954, 9.144], [2.35, 8.626, 5.863], [1.227, 9.735, 6.198], [1.22, 3.642, 17.721], [9.225, 9.571, 15.239], [7.623, 1.512, 6.304], [4.428, 8.175, 10.311], [9.323, 7.994, 6.517], [3.479, 4.47, 9.279], [2.025, 3.406, 5.483], [4.542, 7.228, 9.028], [2.175, 1.933, 7.534], [1.876, 9.692, 10.874], [9.566, 2.188, 11.88], [0.526, 1.658, 9.594], [0.764, 0.092, 11.654], [5.944, 7.46, 8.21], [6.15, 8.318, 6.83], [2.899, 9.314, 12.044], [8.464, 8.363, 14.498], [10.344, 7.985, 9.6], [2.626, 0.181, 9.779], [8.635, 5.38, 7.945], [1.447, 2.0, 6.076], [7.22, 8.675, 10.416], [7.853, 0.295, 11.186], [3.866, 7.149, 14.394], [9.632, 5.406, 11.381], [0.443, 1.622, 11.236], [1.71, 0.561, 5.355], [4.24, 3.089, 9.623], [4.486, 7.478, 12.932], [3.375, 7.465, 6.314], [9.518, 6.581, 5.735], [7.049, 9.505, 11.855], [7.717, 8.217, 6.41], [4.465, 5.713, 9.566], [3.365, 7.484, 7.939], [2.111, 4.739, 6.459], [1.878, 4.175, 11.723], [8.258, 4.146, 8.92], [6.875, 0.624, 7.47], [3.033, 4.495, 7.754], [9.944, 7.774, 8.024], [6.202, 3.956, 13.09], [1.59, 2.589, 11.831], [5.924, 9.937, 6.922], [8.842, 2.826, 8.169], [9.679, 9.394, 9.964], [4.935, 7.755, 5.858], [0.576, 4.932, 6.957], [10.242, 9.147, 5.829], [0.554, 5.047, 12.098], [8.185, 9.887, 9.838], [5.794, 2.667, 9.593], [5.98, 1.523, 8.462], [9.777, 6.774, 10.529], [4.342, 8.652, 11.848], [9.095, 4.283, 10.288], [4.63, 5.805, 14.888], [1.67, 0.915, 8.686], [10.326, 1.927, 6.199], [8.086, 10.448, 8.315], [2.156, 4.577, 10.181], [4.457, 1.382, 17.199], [6.438, 9.809, 18.643], [9.683, 9.65, 18.57], [1.244, 5.399, 24.602], [10.352, 10.093, 16.754], [8.249, 6.844, 23.071], [1.224, 8.7, 16.47], [4.768, 9.605, 20.667], [10.169, 8.522, 20.436], [1.805, 6.118, 16.906], [1.217, 2.015, 21.031], [6.492, 3.009, 22.596], [10.057, 3.169, 20.502], [1.237, 2.956, 24.539], [0.776, 1.39, 16.577], [2.993, 4.252, 24.178], [1.251, 7.159, 21.014], [6.494, 4.258, 24.182], [1.295, 4.41, 20.34], [4.747, 10.65, 24.598], [2.949, 3.103, 20.523], [9.991, 8.251, 22.58], [2.912, 8.449, 20.479], [8.209, 1.818, 20.928], [8.605, 1.004, 17.007], [8.264, 0.593, 19.241], [4.744, 0.515, 19.195], [6.497, 10.978, 22.785], [8.25, 10.656, 24.596], [6.497, 3.258, 20.478], [2.997, 5.722, 22.786], [8.257, 9.62, 20.65], [6.559, 8.481, 20.445], [9.993, 10.978, 22.774], [6.497, 4.756, 18.978], [2.992, 3.001, 22.59], [6.279, 10.295, 15.964], [4.747, 1.593, 23.076], [9.997, 9.505, 24.164], [1.245, 1.59, 23.063], [9.986, 3.005, 22.584], [4.7, 4.319, 20.8], [9.781, 1.961, 18.946], [8.132, 7.05, 20.949], [8.245, 2.963, 24.548], [4.747, 6.841, 23.075], [6.527, 1.828, 18.909], [2.998, 9.504, 24.168], [6.507, 8.257, 22.589], [3.0, 8.25, 22.586], [2.999, 10.974, 22.778], [4.741, 5.402, 24.606], [10.376, 4.23, 15.488], [9.613, 7.299, 14.029], [1.246, 8.208, 24.534], [4.734, 1.804, 20.84], [1.046, 5.632, 18.786], [8.26, 5.841, 19.325], [8.256, 8.213, 24.546], [6.496, 5.729, 22.792], [1.332, 9.58, 20.312], [8.245, 1.597, 23.07], [1.246, 6.836, 23.067], [2.938, 7.939, 17.196], [4.74, 2.959, 24.552], [8.285, 4.347, 20.732], [4.752, 8.209, 24.544], [8.246, 5.407, 24.603], [9.996, 5.723, 22.782], [4.89, 7.05, 20.756], [6.502, 9.506, 24.174], [9.992, 4.253, 24.174], [1.248, 10.65, 24.589], [7.334, 7.76, 15.515], [2.915, 3.42, 15.48], [6.362, 2.322, 11.042], [6.758, 1.645, 16.161], [4.703, 5.684, 19.211], [4.816, 6.945, 17.52], [4.13, 8.305, 15.523], [9.65, 6.532, 16.556], [2.759, 2.484, 17.206], [7.774, 3.028, 12.491], [0.432, 6.232, 15.28], [9.669, 4.501, 18.57], [7.733, 3.305, 16.464], [5.357, 2.527, 15.084], [8.525, 5.079, 12.51], [3.526, 9.381, 18.435], [5.487, 9.763, 12.122], [3.488, 4.109, 18.593], [7.742, 8.881, 13.135], [7.052, 7.398, 18.662], [9.81, 2.96, 17.035], [3.137, 4.452, 12.661], [2.755, 6.904, 19.055], [7.728, 1.85, 14.036], [2.838, 1.604, 19.051], [4.384, 4.052, 14.141], [6.185, 8.34, 16.986], [10.065, 6.951, 19.128]]}, "run_times": ["melt and quench of 2 cells with the learned potential PET-MAD, 64 runs (172 atoms): 4,223 to 6,069 s each on 4 vCPUs (AMD EPYC).", "r²SCAN relaxation, 127 runs (172 atoms): 439 to 5,403 s each on 16 vCPUs (AMD EPYC, Intel Xeon).", "HSE06 single point, 4 runs (172 atoms): 706 to 1,193 s each on 16 vCPUs (AMD EPYC, Intel Xeon)."]}